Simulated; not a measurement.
{"formula": "C12H12B2F4N4O", "space_group": "P2_1", "property": "refractive index and optical absorption", "method": {"name": "r²SCAN+rVV10 by independent particles, moved to HSE06's gap, without excitons, local fields, phonons or spin–orbit coupling", "program": "dft", "known_error": "In our tests on three crystals of molecules or rare-gas atoms the refractive index was 6 to 9% too high, partly because their relaxed cells are denser than the measured ones."}, "notes": ["Local fields, which are strong in a molecule or a molecular ion, would lower the index most along its bonds, and can halve the birefringence, though they hardly changed a carbonate's.", "The onsets rest on HSE06's gap, which is too narrow in such crystals, and leave out excitons, which lower a real edge and so take back much of that error, or reverse it. In our two tests, that gap lay 0.3 and 0.4 eV above the measured edge of absorption.", "Coordinates of k are in the reciprocal axes of the conventional cell.", "The remaining notes are on the crystal's structure and ground state.", "In a crystal of molecules, the gap in r²SCAN+rVV10 was typically 35 to 45% narrower than by G₀W₀ in our tests."], "values": {"refractive_index_at_long_wavelengths": 1.81, "electronic_permittivity": 3.31, "refractive_index_at_589_nm": 1.95, "refractive_index_at_589_nm_by_polarisation": {"along b": 1.71, "at 35° from c": 1.79, "at 14° from a": 2.35}, "birefringence_at_long_wavelengths": 0.407, "birefringence_at_589_nm": 0.638, "abbe_number": 5.2, "onset_of_direct_absorption_at_1_per_μm_eV": 3.07, "onset_above_band_gap_eV": 0.2, "onset_of_direct_absorption_at_10_per_μm_eV": 3.07, "direct_absorption_at_589_nm_per_μm": 0, "efficiency_of_an_ideal_solar_cell_0.5_μm_thick_by_direct_absorption_percent": 1.6}, "structure": {"cell": {"a": 10.069, "b": 4.716, "c": 14.753, "beta": 110.46}, "sites": [["C", "2a", 0.005, 0, 0.2714], ["C", "2a", 0.0349, 0.252, 0.1225], ["C", "2a", 0.0509, 0.6751, 0.4209], ["C", "2a", 0.0793, 0.0696, 0.21], ["C", "2a", 0.0861, 0.8091, 0.3409], ["C", "2a", 0.2116, 0.7695, 0.3209], ["C", "2a", 0.2715, 0.2914, 0.9317], ["C", "2a", 0.2792, 0.1476, 0.8507], ["C", "2a", 0.3322, 0.6156, 0.3703], ["C", "2a", 0.3711, 0.5076, 0.9526], ["C", "2a", 0.3854, 0.2767, 0.8248], ["C", "2a", 0.4314, 0.1878, 0.7485], ["H", "2a", 0.0634, 0.1766, 0.5949], ["H", "2a", 0.0753, 0.8151, 0.896], ["H", "2a", 0.0445, 0.1372, 0.0606], ["H", "2a", 0.0991, 0.5771, 0.7356], ["H", "2a", 0.0882, 0.4561, 0.4328], ["H", "2a", 0.101, 0.4418, 0.1328], ["H", "2a", 0.1012, 0.7894, 0.4888], ["H", "2a", 0.202, 0.2477, 0.9714], ["H", "2a", 0.2168, 0.9699, 0.8133], ["H", "2a", 0.3404, 0.4922, 0.434], ["H", "2a", 0.3943, 0.67, 0.0071], ["H", "2a", 0.4838, 0.1317, 0.1143], ["B", "2a", 0.3177, 0.9284, 0.1942], ["B", "2a", 0.4098, 0.9589, 0.6061], ["O", "2a", 0.3492, 0.0162, 0.6839], ["N", "2a", 0.2051, 0.9312, 0.2407], ["N", "2a", 0.4396, 0.4961, 0.8885], ["N", "2a", 0.445, 0.6122, 0.3452], ["N", "2a", 0.4472, 0.754, 0.2635], ["F", "2a", 0.2697, 0.8007, 0.1032], ["F", "2a", 0.329, 0.0881, 0.5211], ["F", "2a", 0.3633, 0.2037, 0.1838], ["F", "2a", 0.4249, 0.6744, 0.5937]], "relaxed_in": "r²SCAN+rVV10", "starting_structure": "a measured one from the Crystallography Open Database"}, "ground_state": {"method": "r²SCAN+rVV10", "program": "dft", "energy_above_hull_meV_per_atom": 214, "magnetic_order": "none"}, "notes_on_the_results": {"notes": ["Every transition is moved up by 0.64 eV, which makes the least direct gap 3.07 eV, as in HSE06. The band gap in HSE06 is 2.87 eV, and without phonons nothing is absorbed between the two.", "The transition across r²SCAN+rVV10's least direct gap, at a point near k = (0, 0.4, 0), is allowed: its Kane energy 2|p|²/m is 1.31 eV, as a mean over polarisations. That is summed over the 2 transitions within about 0.03 eV of the lowest. Another strong transition lies only 0.04 eV higher, and isn't counted.", "The polarisations' onsets lie close together: their spread, from where one reaches 1 per μm to where all do, is 0.01 eV.", "Up to 10 eV, the mean ε₂, smoothed by 0.1 eV, has 7 peaks, of which the lowest in energy and the most prominent are 9.4 at 3.1 eV, 5.2 at 4.2 eV, 1.4 at 6.3 eV and 2.0 at 7.1 eV.", "The mean indices, the absorption, its onsets and the efficiency are from n and k averaged over the three principal polarisations, whose permittivities are the eigenvalues of the complex tensor. The electronic permittivity is the mean of those eigenvalues in the static limit, and so needn't be the mean index squared.", "Sunlight (AM1.5G) offers 2.6 mA/cm² above the band gap of 2.87 eV, of which a film 500 nm thick on a mirror, with no reflection at its front, absorbs 0.7 by direct transitions. With only the radiative loss of a perfect absorber with that gap, a film's efficiency would be 1.6%.", "At photon energies where a polarisation has a negative ε₁ and an ε₂ under 0.05, it reflects light and hardly absorbs it, so its k counts as zero in the absorption, the onsets and the efficiency. That holds for a uniform film, and for these smeared lines, which have no far tails. Lines with tails could absorb much of that light, and so could a film of very fine grains, unless all three ε₁ are negative. Counting that k would raise the efficiency from 1.6 to 3.3%.", "The remaining notes are on the crystal's structure and ground state.", "Its volume ends 7% smaller than in the measured structure from which it began. The calculation leaves out thermal and zero-point expansion."]}, "run_times": {"this_property": ["HSE06 single point with band energies (70 atoms, 18 k-points, bands at 9 k-points): 1.7 min on 32 vCPUs (Intel Xeon).", "r²SCAN+rVV10 single point with independent-particle optics (70 atoms, 24 k-points, 12-point k-mesh for the optics, 283 bands, k·p interpolation between the k-points): 80 s on 16 vCPUs (Intel Xeon).", "r²SCAN+rVV10 single point with independent-particle optics (70 atoms, 24 k-points, 1 k-point for the optics, 90 empty bands): 66 s on 16 vCPUs (Intel Xeon).", "Together these used 93 vCPU-minutes."]}}